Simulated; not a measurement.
{"formula": "RhPdZn2", "space_group": "Fm-3m", "property": "relaxed structure and formation energy", "method": {"name": "r²SCAN", "program": "dft", "known_error": "On alloys and other crystals with few anions or none in our tests, it missed measured formation enthalpies by 0.05 eV per atom and volumes by 1.5% on average. Its competing phases and elements may have used any of our builds. Put on one zero, their energies agreed within 0.13 meV per atom in nine of ten, but about one magnetic run in fifty ended in another state."}, "notes": ["A learned potential took the relaxation's first steps, and DFT finished it. No distortion of lower symmetry was looked for, except any that an order of spins or orbitals brings, so the crystal may be unstable against one.", "The hull is built from a list of measured and predicted phases of these elements, in the same method. Most of those were relaxed by a learned potential and then loosely by DFT, which in a few left the potential's cell as it was.", "In our tests the cohesive energies of 22 transition metals missed by 0.4 eV per atom on average, and a compound carries its elements' errors in proportion.", "The states at the Fermi level are averaged over about 0.1 eV.", "The formation energy is relative to fcc Rh, fcc Pd (ferromagnetic in r²SCAN, unlike the real metal; the moments lower that metal by about 10 meV per Pd atom) and hcp Zn.", "The relaxed crystal is itself among the listed phases, one from the Materials Project."], "caution": "Some of these results are doubtful; see the notes after them.", "values": {"formation_energy_eV_per_atom": -0.555, "energy_above_hull_meV_per_atom": 7, "cohesive_energy_eV_per_atom": 3.68, "band_gap_eV": 0.0, "states_at_fermi_level_per_eV_per_atom": 0.24, "unenhanced_sommerfeld_coefficient_mJ_per_K2_per_mol_of_atoms": 0.56, "density_g_per_cm3": 10.43, "volume_Å3_per_atom": 13.53, "magnetic_order": "none", "dimensions_of_bonding": 3, "is_polar": false, "nearest_neighbours_Å": {"Pd–Zn": 2.6, "Rh–Zn": 2.6}, "neighbours": {"Rh": "8 Zn at 2.60 Å and 6 Pd at 3.00 Å", "Pd": "8 Zn at 2.60 Å and 6 Rh at 3.00 Å", "Zn": "4 Pd at 2.60 Å, 4 Rh at 2.60 Å and 6 Zn at 3.00 Å"}, "lowest_mixture_of_other_formulas": [{"formula": "RhPd2Zn3", "space_group": "P4/mmm", "share_of_atoms": 0.5, "formation_energy_eV_per_atom": -0.578, "structure_is_from": "Alexandria"}, {"formula": "Rh2PdZn3", "space_group": "Cmmm", "share_of_atoms": 0.5, "formation_energy_eV_per_atom": -0.52, "structure_is_from": "Alexandria"}], "energy_above_that_mixture_meV_per_atom": -6}, "structure": {"cell": {"a": 6.005}, "sites": [["Rh", "4a", 0, 0, 0], ["Pd", "4b", 0.5, 0.5, 0.5], ["Zn", "8c", 0.25, 0.25, 0.25]], "relaxed_in": "r²SCAN", "before_relaxation": {"source": "a calculated one from the Alexandria database", "space_group": "Fm-3m", "cell": {"a": 6.078}, "sites": [["Rh", "4a", 0, 0, 0], ["Pd", "4b", 0.5, 0.5, 0.5], ["Zn", "8c", 0.25, 0.25, 0.25]]}}, "notes_on_the_results": {"notes": ["The crystal lies 7 meV per atom above another structure of this formula, one from OQMD in space group P4/mmm. That structure has a formation energy of −0.563 eV per atom and 13.6 Å³ per atom, and is listed with 4 atoms in its primitive cell. On its own mesh of k-points, that structure's gap is zero in r²SCAN.", "No lower state came from starting with parallel spins."]}, "run_times": {"relaxation_and_ground_state": ["The learned potential PET-MAD, first guess at the structure, which DFT may not use (4 atoms): 13 s on 4 vCPUs (AMD EPYC).", "r²SCAN single point, 4 runs (4 atoms): from 4 s (9×9×9 k-mesh, light settings) to 6 s (9×9×9 k-mesh, spin-polarised, light settings) on 4 vCPUs (AMD EPYC), summing to 20 s.", "r²SCAN relaxation, 2 runs (4 atoms, 4 steps): 4 s (9×9×9 k-mesh) and 9 s (16×16×16 k-mesh) on 4 vCPUs (AMD EPYC).", "r²SCAN single point with band energies (4 atoms, 9×9×9 k-mesh, bands at 145 k-points): 5 s on 4 vCPUs (AMD EPYC).", "Together these used 3.4 vCPU-minutes."]}}